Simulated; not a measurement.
{"formula": "TlRa2BiO6", "space_group": "I4/m", "property": "spin–orbit splittings at the band edges", "method": {"name": "r²SCAN with spin–orbit coupling", "program": "dft", "known_error": "In our tests on 11 semiconductors with no atom heavier than tellurium, r²SCAN's split-off energies were typically 5% under the measured ones (in Carrier and Wei, arXiv:cond-mat/0403409), while its gaps are usually too narrow, and its spin splittings have had only one test against measurement (Sakano et al., arXiv:1205.3005)."}, "notes": ["The bands, and so the gap, were made self-consistent with spin–orbit coupling, with no atom moved.", "The crystal has an inversion, which with time reversal keeps every level twofold, so no band's spins are split.", "Coordinates of k are in the reciprocal axes of the conventional cell.", "The remaining notes are on the crystal's structure and ground state.", "Nearly all the compounds of Ra from which the hull is built are copies of like elements' compounds, so a missing competing phase is likelier than usual."], "caution": "The crystal's structure or ground state is in some doubt; see the notes after the results.", "structure": {"cell": {"a": 6.111, "c": 8.788}, "sites": [["Tl", "2a", 0, 0, 0], ["Ra", "4d", 0, 0.5, 0.25], ["Bi", "2b", 0, 0, 0.5], ["O", "4e", 0, 0, 0.2605], ["O", "8h", 0.2264, 0.2868, 0]], "relaxed_in": "r²SCAN", "starting_structure": "a guess, made by putting other elements into another crystal's structure, with its cell estimated from like compounds, by learned potentials and a fit to DFT's volumes"}, "values": {"r²SCAN_gap_without_the_coupling_eV": 0.12, "r²SCAN_gap_with_the_coupling_eV": 0.1, "valence_top_at": "near k = (0, 0, 0.08)", "conduction_bottom_at": "near k = (0, 0, 0.08)", "valence_spin_splitting_meV": 0, "valence_spin_splitting_coefficient_α_eV_Å": 0, "conduction_spin_splitting_meV": 0, "conduction_spin_splitting_coefficient_α_eV_Å": 0}, "ground_state": {"method": "r²SCAN", "program": "dft", "energy_above_hull_meV_per_atom": 0, "magnetic_order": "none"}, "notes_on_the_results": {"notes": ["Without the coupling, neither edge is a threefold level that lies clear of the other bands, so no split-off energy is given.", "The remaining notes are on the crystal's structure and ground state.", "The crystal's relaxation began in space group P-1 with 10 atoms in the primitive cell, and ended within 0.03 Å of the higher symmetry of space group I4/m.", "In r²SCAN, a gap as narrow as this crystal's is often half the real one, or less."]}, "run_times": {"this_property": ["r²SCAN+SOC single point with band energies (10 atoms, 5×5×5 k-mesh, with a search for the band edges over many further k-points): 3.8 min on 16 vCPUs (Intel Xeon)."]}}